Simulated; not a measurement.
{"series": "ZrO2 with 2n Al on cation sites and n anion vacancies, in a cell of 32 formula units, as a (001) film at 0% strain", "what_changes": "the number n", "about": "These values are gathered from the members' own records, and the series may have further members that aren't given here. A pair of members is compared in the methods that have both. The methods disagree on it if two put it in opposite orders, each by more than any stated margin, and it's otherwise too close to tell if one is within that margin. Signs are counted likewise. A percentage is null where the mean size is within the margin. Agreement between methods doesn't show that they're right.", "quantities": [{"quantity": "the monoclinic (P2₁/c) phase's energy over that of the polar phase in the film's named orientation, in meV per formula unit", "methods_and_checks": ["DFT, from structures that the learned potential PET-MAD proposed. Each semilocal functional has its own relaxations, and any other method is a single point on those of r²SCAN+rVV10. A film is a bulk cell, strained from its own composition's stress-free polar phase. This phase takes its lowest orientation on that plane in r²SCAN+rVV10, while the polar one that it's set against isn't turned. The other methods mostly keep that orientation, which needn't be their lowest. The nearest checks against measurements follow, for r²SCAN+rVV10. The tetragonal phase's energy over the monoclinic's at 0 K, against the heats of that change in hot HfO2 and ZrO2: 28% too high on 2 values (mark 30%); the change is 98% off. This missed our marks. Whether the dopants with which one lab found a high remanent polarisation (Y, La, Sr, Ba, Nd, Sm and Er) favour polar over monoclinic HfO2, at 6.25%, more than those with a low one (Al, Ga, In, Mg, Co and Ni): 42 of 42 pairs go the right way. This met our marks. The order within either group wasn't tested. Which way HfO2's phases move with more Y, Sr, Ba, Mg or Ce, against experiment: 5 of 6 go the right way. This met our marks. The wrong one is Mg's."], "members": [{"member": "n = 0 (Zr32O64)", "r²SCAN+rVV10": -30.3, "r²SCAN": -43.7, "PBEsol": -47.5, "LDA": -35.6, "HSE06": -52.7, "RPA@r²SCAN": -34.1}, {"member": "n = 1 (Zr30Al2O63)", "r²SCAN+rVV10": -18.2, "r²SCAN": -31.0, "PBEsol": -36.5, "LDA": -23.8, "HSE06": -43.5}, {"member": "n = 2 (Zr28Al4O62)", "note": "No value, as the polar phase distorted past our own limits for counting it as that phase, or changed its variant."}], "agreement": {"margin": 2.0, "all methods": {"on_each_member's_sign": {"agree": 2, "disagree": 0}, "on_each_pair's_order": {"agree": 1, "disagree": 0}}, "r²SCAN against r²SCAN+rVV10": {"on_each_member's_sign": {"agree": 2, "disagree": 0}, "on_each_pair's_order": {"agree": 1, "disagree": 0}, "mean_difference": -13.1, "mean_absolute_difference_as_percent_of_the_mean_size": 54.0, "mean_absolute_difference_in_changes_between_members_as_percent_of_their_mean_size": 5.0}, "PBEsol against r²SCAN+rVV10": {"on_each_member's_sign": {"agree": 2, "disagree": 0}, "on_each_pair's_order": {"agree": 1, "disagree": 0}, "mean_difference": -17.8, "mean_absolute_difference_as_percent_of_the_mean_size": 73.2, "mean_absolute_difference_in_changes_between_members_as_percent_of_their_mean_size": 9.1}, "LDA against r²SCAN+rVV10": {"on_each_member's_sign": {"agree": 2, "disagree": 0}, "on_each_pair's_order": {"agree": 1, "disagree": 0}, "mean_difference": -5.45, "mean_absolute_difference_as_percent_of_the_mean_size": 22.5, "mean_absolute_difference_in_changes_between_members_as_percent_of_their_mean_size": 2.5}, "HSE06 against r²SCAN+rVV10": {"on_each_member's_sign": {"agree": 2, "disagree": 0}, "on_each_pair's_order": {"agree": 1, "disagree": 0}, "mean_difference": -23.9, "mean_absolute_difference_as_percent_of_the_mean_size": 98.4, "mean_absolute_difference_in_changes_between_members_as_percent_of_their_mean_size": 24.0}}}, {"quantity": "the tetragonal (P4₂/nmc) phase's energy over that of the polar phase in the film's named orientation, in meV per formula unit", "methods_and_checks": ["DFT, from structures that the learned potential PET-MAD proposed. Each semilocal functional has its own relaxations, and any other method is a single point on those of r²SCAN+rVV10. A film is a bulk cell, strained from its own composition's stress-free polar phase. This phase takes its lowest orientation on that plane in r²SCAN+rVV10, while the polar one that it's set against isn't turned. The other methods mostly keep that orientation, which needn't be their lowest. The nearest checks against measurements follow, for r²SCAN+rVV10. The tetragonal phase's energy over the monoclinic's at 0 K, against the heats of that change in hot HfO2 and ZrO2: 28% too high on 2 values (mark 30%); the change is 98% off. This missed our marks. Whether the dopants with which one lab found a high remanent polarisation (Y, La, Sr, Ba, Nd, Sm and Er) favour polar over monoclinic HfO2, at 6.25%, more than those with a low one (Al, Ga, In, Mg, Co and Ni): 42 of 42 pairs go the right way. This met our marks. The order within either group wasn't tested. Which way HfO2's phases move with more Y, Sr, Ba, Mg or Ce, against experiment: 5 of 6 go the right way. This met our marks. The wrong one is Mg's."], "members": [{"member": "n = 0 (Zr32O64)", "r²SCAN+rVV10": 32.5, "r²SCAN": 34.5, "PBEsol": 32.9, "LDA": 22.7, "HSE06": 37.0, "RPA@r²SCAN": 35.2}, {"member": "n = 1 (Zr30Al2O63)", "r²SCAN+rVV10": -0.5, "r²SCAN": 1.1, "PBEsol": 1.9, "LDA": -6.9, "HSE06": 2.8}, {"member": "n = 2 (Zr28Al4O62)", "note": "No value, as the polar phase distorted past our own limits for counting it as that phase, or changed its variant."}], "agreement": {"margin": 2.0, "all methods": {"on_each_member's_sign": {"agree": 1, "disagree": 1}, "on_each_pair's_order": {"agree": 1, "disagree": 0}}, "r²SCAN against r²SCAN+rVV10": {"on_each_member's_sign": {"agree": 1, "disagree": 0, "too_close_to_tell": 1}, "on_each_pair's_order": {"agree": 1, "disagree": 0}, "mean_difference": 1.8, "mean_absolute_difference_as_percent_of_the_mean_size": 10.9, "mean_absolute_difference_in_changes_between_members_as_percent_of_their_mean_size": 1.2}, "PBEsol against r²SCAN+rVV10": {"on_each_member's_sign": {"agree": 1, "disagree": 0, "too_close_to_tell": 1}, "on_each_pair's_order": {"agree": 1, "disagree": 0}, "mean_difference": 1.4, "mean_absolute_difference_as_percent_of_the_mean_size": 8.5, "mean_absolute_difference_in_changes_between_members_as_percent_of_their_mean_size": 6.1}, "LDA against r²SCAN+rVV10": {"on_each_member's_sign": {"agree": 1, "disagree": 0, "too_close_to_tell": 1}, "on_each_pair's_order": {"agree": 1, "disagree": 0}, "mean_difference": -8.1, "mean_absolute_difference_as_percent_of_the_mean_size": 49.1, "mean_absolute_difference_in_changes_between_members_as_percent_of_their_mean_size": 10.3}, "HSE06 against r²SCAN+rVV10": {"on_each_member's_sign": {"agree": 1, "disagree": 0, "too_close_to_tell": 1}, "on_each_pair's_order": {"agree": 1, "disagree": 0}, "mean_difference": 3.9, "mean_absolute_difference_as_percent_of_the_mean_size": 23.6, "mean_absolute_difference_in_changes_between_members_as_percent_of_their_mean_size": 3.6}}}, {"quantity": "the best-oriented polar phase's energy over that of the polar phase in the film's named orientation, in meV per formula unit", "methods_and_checks": ["DFT, from structures that the learned potential PET-MAD proposed. Each semilocal functional has its own relaxations, and any other method is a single point on those of r²SCAN+rVV10. A film is a bulk cell, strained from its own composition's stress-free polar phase. This phase takes its lowest orientation on that plane in r²SCAN+rVV10, while the polar one that it's set against isn't turned. The other methods mostly keep that orientation, which needn't be their lowest. The nearest checks against measurements follow, for r²SCAN+rVV10. The tetragonal phase's energy over the monoclinic's at 0 K, against the heats of that change in hot HfO2 and ZrO2: 28% too high on 2 values (mark 30%); the change is 98% off. This missed our marks. Whether the dopants with which one lab found a high remanent polarisation (Y, La, Sr, Ba, Nd, Sm and Er) favour polar over monoclinic HfO2, at 6.25%, more than those with a low one (Al, Ga, In, Mg, Co and Ni): 42 of 42 pairs go the right way. This met our marks. The order within either group wasn't tested. Which way HfO2's phases move with more Y, Sr, Ba, Mg or Ce, against experiment: 5 of 6 go the right way. This met our marks. The wrong one is Mg's."], "members": [{"member": "n = 0 (Zr32O64)", "r²SCAN+rVV10": 0.0, "r²SCAN": 0.0, "PBEsol": 0.0, "LDA": 0.0, "HSE06": 0.0, "RPA@r²SCAN": 0.0}, {"member": "n = 1 (Zr30Al2O63)", "r²SCAN+rVV10": 0.0, "r²SCAN": 0.0, "PBEsol": 0.0, "LDA": 0.0, "HSE06": 0.0}, {"member": "n = 2 (Zr28Al4O62)", "note": "No value, as the polar phase distorted past our own limits for counting it as that phase, or changed its variant."}], "agreement": {"margin": 2.0, "all methods": {"on_each_member's_sign": {"agree": 0, "disagree": 0, "too_close_to_tell": 2}, "on_each_pair's_order": {"agree": 0, "disagree": 0, "too_close_to_tell": 1}}, "r²SCAN against r²SCAN+rVV10": {"on_each_member's_sign": {"agree": 0, "disagree": 0, "too_close_to_tell": 2}, "on_each_pair's_order": {"agree": 0, "disagree": 0, "too_close_to_tell": 1}, "mean_difference": 0.0, "mean_absolute_difference_as_percent_of_the_mean_size": null, "mean_absolute_difference_in_changes_between_members_as_percent_of_their_mean_size": null}, "PBEsol against r²SCAN+rVV10": {"on_each_member's_sign": {"agree": 0, "disagree": 0, "too_close_to_tell": 2}, "on_each_pair's_order": {"agree": 0, "disagree": 0, "too_close_to_tell": 1}, "mean_difference": 0.0, "mean_absolute_difference_as_percent_of_the_mean_size": null, "mean_absolute_difference_in_changes_between_members_as_percent_of_their_mean_size": null}, "LDA against r²SCAN+rVV10": {"on_each_member's_sign": {"agree": 0, "disagree": 0, "too_close_to_tell": 2}, "on_each_pair's_order": {"agree": 0, "disagree": 0, "too_close_to_tell": 1}, "mean_difference": 0.0, "mean_absolute_difference_as_percent_of_the_mean_size": null, "mean_absolute_difference_in_changes_between_members_as_percent_of_their_mean_size": null}, "HSE06 against r²SCAN+rVV10": {"on_each_member's_sign": {"agree": 0, "disagree": 0, "too_close_to_tell": 2}, "on_each_pair's_order": {"agree": 0, "disagree": 0, "too_close_to_tell": 1}, "mean_difference": 0.0, "mean_absolute_difference_as_percent_of_the_mean_size": null, "mean_absolute_difference_in_changes_between_members_as_percent_of_their_mean_size": null}}}, {"quantity": "the polar phase's gap, in eV", "methods_and_checks": ["DFT, from structures that the learned potential PET-MAD proposed. Each semilocal functional has its own relaxations, and any other method is a single point on those of r²SCAN+rVV10. A film is a bulk cell, strained from its own composition's stress-free polar phase. The gap counts a defect's level. The nearest checks against measurements follow. The HSE06 gap, against a film of Hf0.5Zr0.5O2: 6% too high on 1 value (mark 10%). This met our marks."], "members": [{"member": "n = 0 (Zr32O64)", "r²SCAN+rVV10": 4.4, "r²SCAN": 4.4, "PBEsol": 3.87, "LDA": 3.9, "HSE06": 5.52, "G₀W₀@r²SCAN": 5.76}, {"member": "n = 1 (Zr30Al2O63)", "r²SCAN+rVV10": 4.04, "r²SCAN": 4.06, "PBEsol": 3.58, "LDA": 3.6, "HSE06": 5.15}, {"member": "n = 2 (Zr28Al4O62)", "note": "No value, as the polar phase distorted past our own limits for counting it as that phase, or changed its variant."}], "agreement": {"margin": 0.03, "all methods": {"on_each_member's_sign": {"agree": 2, "disagree": 0}, "on_each_pair's_order": {"agree": 1, "disagree": 0}}, "r²SCAN against r²SCAN+rVV10": {"on_each_member's_sign": {"agree": 2, "disagree": 0}, "on_each_pair's_order": {"agree": 1, "disagree": 0}, "mean_difference": 0.01, "mean_absolute_difference_as_percent_of_the_mean_size": 0.2, "mean_absolute_difference_in_changes_between_members_as_percent_of_their_mean_size": 5.6}, "PBEsol against r²SCAN+rVV10": {"on_each_member's_sign": {"agree": 2, "disagree": 0}, "on_each_pair's_order": {"agree": 1, "disagree": 0}, "mean_difference": -0.495, "mean_absolute_difference_as_percent_of_the_mean_size": 11.7, "mean_absolute_difference_in_changes_between_members_as_percent_of_their_mean_size": 19.4}, "LDA against r²SCAN+rVV10": {"on_each_member's_sign": {"agree": 2, "disagree": 0}, "on_each_pair's_order": {"agree": 1, "disagree": 0}, "mean_difference": -0.47, "mean_absolute_difference_as_percent_of_the_mean_size": 11.1, "mean_absolute_difference_in_changes_between_members_as_percent_of_their_mean_size": 16.7}, "HSE06 against r²SCAN+rVV10": {"on_each_member's_sign": {"agree": 2, "disagree": 0}, "on_each_pair's_order": {"agree": 1, "disagree": 0}, "mean_difference": 1.11, "mean_absolute_difference_as_percent_of_the_mean_size": 26.4, "mean_absolute_difference_in_changes_between_members_as_percent_of_their_mean_size": 2.8}}}, {"quantity": "the barrier to uniform reversal across the cation planes, in meV per formula unit", "methods_and_checks": ["DFT, from structures that the learned potential PET-MAD proposed. Each semilocal functional has its own relaxations, and any other method is a single point on those of r²SCAN+rVV10. A film is a bulk cell, strained from its own composition's stress-free polar phase. A barrier is its top over the starting state, so it leaves out the larger climb from any lower structure on the way. Barriers have no measured values. The nearest checks against measurements follow, for r²SCAN+rVV10. The steepest slope of a uniform reversal's energy against its polarisation, on the route where it's least, against the coercive fields along c of (111) HfO2 films with Ce, Y or Zr: 7.7 times as large on 5 values (mark 50%). This missed our marks. Films switch by nuclei and moving walls."], "members": [{"member": "n = 0 (Zr32O64)", "r²SCAN+rVV10": 131.6, "r²SCAN": 145.5, "PBEsol": 137.2, "LDA": 133.0, "HSE06": 166.8, "RPA@r²SCAN": 146.4}, {"member": "n = 1 (Zr30Al2O63)", "r²SCAN+rVV10": 132.0, "r²SCAN": 146.6, "PBEsol": 131.5, "LDA": 126.3, "HSE06": 165.5}, {"member": "n = 2 (Zr28Al4O62)", "note": "No value, as the polar phase distorted past our own limits for counting it as that phase, or changed its variant."}], "agreement": {"margin": 2.0, "all methods": {"on_each_member's_sign": {"agree": 2, "disagree": 0}, "on_each_pair's_order": {"agree": 0, "disagree": 0, "too_close_to_tell": 1}}, "r²SCAN against r²SCAN+rVV10": {"on_each_member's_sign": {"agree": 2, "disagree": 0}, "on_each_pair's_order": {"agree": 0, "disagree": 0, "too_close_to_tell": 1}, "mean_difference": 14.2, "mean_absolute_difference_as_percent_of_the_mean_size": 10.8, "mean_absolute_difference_in_changes_between_members_as_percent_of_their_mean_size": null}, "PBEsol against r²SCAN+rVV10": {"on_each_member's_sign": {"agree": 2, "disagree": 0}, "on_each_pair's_order": {"agree": 0, "disagree": 0, "too_close_to_tell": 1}, "mean_difference": 2.55, "mean_absolute_difference_as_percent_of_the_mean_size": 2.3, "mean_absolute_difference_in_changes_between_members_as_percent_of_their_mean_size": null}, "LDA against r²SCAN+rVV10": {"on_each_member's_sign": {"agree": 2, "disagree": 0}, "on_each_pair's_order": {"agree": 0, "disagree": 0, "too_close_to_tell": 1}, "mean_difference": -2.15, "mean_absolute_difference_as_percent_of_the_mean_size": 2.7, "mean_absolute_difference_in_changes_between_members_as_percent_of_their_mean_size": null}, "HSE06 against r²SCAN+rVV10": {"on_each_member's_sign": {"agree": 2, "disagree": 0}, "on_each_pair's_order": {"agree": 0, "disagree": 0, "too_close_to_tell": 1}, "mean_difference": 34.4, "mean_absolute_difference_as_percent_of_the_mean_size": 26.1, "mean_absolute_difference_in_changes_between_members_as_percent_of_their_mean_size": null}}}, {"quantity": "the barrier on the lowest free path found, in meV per formula unit", "methods_and_checks": ["DFT, from structures that the learned potential PET-MAD proposed. Each semilocal functional has its own relaxations, and any other method is a single point on those of r²SCAN+rVV10. A film is a bulk cell, strained from its own composition's stress-free polar phase. A barrier is its top over the starting state, so it leaves out the larger climb from any lower structure on the way. On a free path the rows of atoms needn't reverse in step, so its barrier depends on the cell's size. The main method is r²SCAN+rVV10. The other methods have only the saddle that is highest in the main one. Barriers have no measured values. The nearest checks against measurements follow, for r²SCAN+rVV10. The steepest slope of a uniform reversal's energy against its polarisation, on the route where it's least, against the coercive fields along c of (111) HfO2 films with Ce, Y or Zr: 7.7 times as large on 5 values (mark 50%). This missed our marks. Films switch by nuclei and moving walls."], "members": [{"member": "n = 0 (Zr32O64)", "r²SCAN+rVV10": 33.6, "r²SCAN": 34.6, "PBEsol": 30.7, "LDA": 32.9, "HSE06": 37.9}, {"member": "n = 1 (Zr30Al2O63)", "note": "Not every route had a reversed state to search towards.", "r²SCAN+rVV10": 20.8, "r²SCAN": 19.0, "PBEsol": 20.8, "LDA": 22.3, "HSE06": 18.6}, {"member": "n = 2 (Zr28Al4O62)", "note": "No value, as the polar phase distorted past our own limits for counting it as that phase, or changed its variant."}], "agreement": {"margin": 2.0, "all methods": {"on_each_member's_sign": {"agree": 2, "disagree": 0}, "on_each_pair's_order": {"agree": 1, "disagree": 0}}, "r²SCAN against r²SCAN+rVV10": {"on_each_member's_sign": {"agree": 2, "disagree": 0}, "on_each_pair's_order": {"agree": 1, "disagree": 0}, "mean_difference": -0.4, "mean_absolute_difference_as_percent_of_the_mean_size": 5.1, "mean_absolute_difference_in_changes_between_members_as_percent_of_their_mean_size": 21.9}, "PBEsol against r²SCAN+rVV10": {"on_each_member's_sign": {"agree": 2, "disagree": 0}, "on_each_pair's_order": {"agree": 1, "disagree": 0}, "mean_difference": -1.45, "mean_absolute_difference_as_percent_of_the_mean_size": 5.3, "mean_absolute_difference_in_changes_between_members_as_percent_of_their_mean_size": 22.7}, "LDA against r²SCAN+rVV10": {"on_each_member's_sign": {"agree": 2, "disagree": 0}, "on_each_pair's_order": {"agree": 1, "disagree": 0}, "mean_difference": 0.4, "mean_absolute_difference_as_percent_of_the_mean_size": 4.0, "mean_absolute_difference_in_changes_between_members_as_percent_of_their_mean_size": 17.2}, "HSE06 against r²SCAN+rVV10": {"on_each_member's_sign": {"agree": 2, "disagree": 0}, "on_each_pair's_order": {"agree": 1, "disagree": 0}, "mean_difference": 1.05, "mean_absolute_difference_as_percent_of_the_mean_size": 11.9, "mean_absolute_difference_in_changes_between_members_as_percent_of_their_mean_size": 50.8}}}, {"quantity": "the polarisation that reverses across the cation planes, in μC/cm²", "methods_and_checks": ["DFT, from structures that the learned potential PET-MAD proposed. Each semilocal functional has its own relaxations, and any other method is a single point on those of r²SCAN+rVV10. A film is a bulk cell, strained from its own composition's stress-free polar phase. The nearest checks against measurements follow, for r²SCAN+rVV10. The polarisation by the tetragonal route, against spontaneous ones inferred from Y-doped HfO2 films: 12% off on 3 values (mark 20%). This met our marks. That polarisation, against √3 times the remanent one of (111) HfO2 films with Ce, Y or Zr: 2.1 times as large on 5 values (mark 20%); the changes are 46% off; 2 of 2 go the right way. This missed our marks. A remanent value counts only the part of a film that is polar and switches."], "members": [{"member": "n = 0 (Zr32O64)", "r²SCAN+rVV10": 66.4, "r²SCAN": 67.8, "PBEsol": 66.2, "LDA": 66.1}, {"member": "n = 1 (Zr30Al2O63)", "r²SCAN+rVV10": 73.6, "r²SCAN": 75.0, "PBEsol": 72.1, "LDA": 71.9}, {"member": "n = 2 (Zr28Al4O62)", "note": "No value, as the polar phase distorted past our own limits for counting it as that phase, or changed its variant."}], "agreement": {"margin": 0.3, "all methods": {"on_each_member's_sign": {"agree": 2, "disagree": 0}, "on_each_pair's_order": {"agree": 1, "disagree": 0}}, "r²SCAN against r²SCAN+rVV10": {"on_each_member's_sign": {"agree": 2, "disagree": 0}, "on_each_pair's_order": {"agree": 1, "disagree": 0}, "mean_difference": 1.4, "mean_absolute_difference_as_percent_of_the_mean_size": 2.0, "mean_absolute_difference_in_changes_between_members_as_percent_of_their_mean_size": 0.0}, "PBEsol against r²SCAN+rVV10": {"on_each_member's_sign": {"agree": 2, "disagree": 0}, "on_each_pair's_order": {"agree": 1, "disagree": 0}, "mean_difference": -0.85, "mean_absolute_difference_as_percent_of_the_mean_size": 1.2, "mean_absolute_difference_in_changes_between_members_as_percent_of_their_mean_size": 18.1}, "LDA against r²SCAN+rVV10": {"on_each_member's_sign": {"agree": 2, "disagree": 0}, "on_each_pair's_order": {"agree": 1, "disagree": 0}, "mean_difference": -1.0, "mean_absolute_difference_as_percent_of_the_mean_size": 1.4, "mean_absolute_difference_in_changes_between_members_as_percent_of_their_mean_size": 19.4}}}]}